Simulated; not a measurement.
{"formula": "ZrSnS4", "space_group": "Pmn2_1", "property": "effective masses", "method": {"name": "r²SCAN+rVV10 without spin–orbit coupling or phonons, as the bare bands' conductivity masses, averaged over each edge's carriers at 300 K", "program": "The DFT code and BoltzTraP2 26.3.1"}, "notes": ["The layers lie in the ab plane.", "A carrier's mass is the harmonic mean over directions.", "The distance to the next band is the least at one k-point, among the states within 0.1 eV of the edge.", "Spin–orbit coupling on its heavy atoms can change the masses markedly.", "Coordinates of k are in the reciprocal axes of the conventional cell."], "caution": "Some of these results are doubtful; see the notes after them.", "structure": {"cell": {"a": 3.658, "b": 6.422, "c": 11.894}, "sites": [["Zr", "2a", 0, 0.0825, 0], ["Sn", "2a", 0, 0.4186, 0.4997], ["S", "2a", 0, 0.0803, 0.622], ["S", "2a", 0, 0.4213, 0.1222], ["S", "2a", 0, 0.7425, 0.8774], ["S", "2a", 0, 0.7559, 0.3775]], "relaxed_in": "r²SCAN+rVV10", "starting_structure": "a calculated one from the Open Quantum Materials Database"}, "values": {"electron_mass_mₑ": 0.52, "electron_masses_by_direction_mₑ": {"along b": 0.27, "along a": 0.52, "along c": 21}, "electron_mass_within_layers_mₑ": 0.35, "electron_density_of_states_mass_mₑ": 1.8, "effective_density_of_conduction_states_at_300_K_per_cm3": 6.1e+19, "conduction_bottom_at": "zone-boundary point k = (0.5, 0.5, 0.5)", "distance_to_the_next_conduction_band_eV": 0.0, "hole_mass_mₑ": 0.99, "hole_masses_by_direction_mₑ": {"along c": 0.4, "along a": 2.9, "along b": 5.8}, "hole_mass_within_layers_mₑ": 3.9, "hole_density_of_states_mass_mₑ": 2.9, "effective_density_of_valence_states_at_300_K_per_cm3": 1.2e+20, "valence_top_at": "Γ", "distance_to_the_next_valence_band_eV": 0.1}, "ground_state": {"method": "r²SCAN+rVV10", "program": "dft", "energy_above_hull_meV_per_atom": 68, "magnetic_order": "none"}, "notes_on_the_results": {"notes": ["Two bands meet at the conduction bottom, to within 5 meV.", "The gap of these bands, 0.41 eV, is well under HSE06's with spin–orbit coupling, 0.91, so a light band's mass is probably too light.", "The remaining notes are on the crystal's structure and ground state.", "In r²SCAN+rVV10, a gap as narrow as this crystal's is often half the real one, or less."], "on_the_method": {"known_error": "These bands' gap is far from HSE06's, which our tests don't cover, and a light band's mass can then be off by a factor of two or more."}}, "run_times": {"this_property": ["r²SCAN+rVV10 single point with band energies, 6 runs (12 atoms, 80 k-points): from 9 s (bands at 48 k-points) to 25 s (bands at 320 k-points) on 16 vCPUs (AMD EPYC), summing to 1.7 min.", "r²SCAN+rVV10 single point with band energies (12 atoms, 80 k-points, bands at 1 k-point): 13 s on 4 vCPUs (AMD EPYC).", "BoltzTraP2, band interpolation and Boltzmann transport (12 atoms, 7 bands, 730 irreducible k-points): 21 s on 4 vCPUs (AMD EPYC).", "Together these used 29 vCPU-minutes."]}}